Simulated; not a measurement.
{"formula": "Mn2Os(CN)6", "space_group": "P-31m", "property": "lattice thermal conductivity", "of": {"temperature_K": 300}, "method": {"name": "the phonons' Boltzmann equation with three-phonon, four-phonon and isotope scattering but none by spins, and wave-like tunnelling between branches, on forces from r²SCAN", "program": "The DFT code, and phono3py 4.13, with our own scripts for the force constants, the four-phonon rates and the isotopes' scattering", "known_error": "In our test of r²SCAN near 300 K on 44 crystals that are bonded in three dimensions, it lay typically 13% above single crystals' measured values and 50% above polycrystals', and one in ten was off by a factor of 2. None of those was a metal or a magnet, or held hydrogen. Our first tests had four-phonon rates from the quartic constants alone. With this record's method, on r²SCAN's or r²SCAN+rVV10's forces from the DFT code, 68 crystals' conductivities near 300 K lay a median of 12% above their measured values, and missed them by a factor of 1.3 on average. Most of those have no molecular ion."}, "notes": ["The crystal is taken as perfectly ordered, and any mixing of its elements on one kind of site, as in a solid solution, would usually lower the conductivity, and greatly if their masses differ widely.", "The conductivity is a mean over directions, for the perfect lattice as it is at 0 K, whether or not that survives to this temperature.", "The force constants were fitted to the forces in 44 randomly displaced supercells, with Born charges found by perturbation theory with PBEsol+U, on the crystal as relaxed in that, with a U of 3.9 eV on Mn.", "The forces are those of the antiferromagnetic state that was calculated, at 0 K. Heat that the spins carry is left out, and so is their scattering of phonons. That scattering would lower the lattice's part, above all where the spins are disordered. In our test at 300 K, MnF₂, MnO and MnTe, and NiO and Fe₂O₃ with a U, came out at 0.7 to 1.4 times their measured conductivities, but Cr₂O₃ at 3.4 times.", "The strongest bonds set the cubic forces' share, which says little of a loosely held atom.", "The carriers' medians are weighted by the heat that each mode carries, and that of the free path needn't be the product of the other two. These medians follow whichever modes still carry the heat, so more scattering can raise them.", "Branches are counted from the lowest at each wavevector.", "The phonons' mesh has 567 wavevectors, and a listed mode's share of the heat is that of all its equivalent wavevectors together. The modes nearest Γ also stand for the longer waves that the mesh misses, so their shares, and those of the lowest frequencies, depend on the mesh.", "Tunnelling between branches is in the conductivity, and is left out of the shares of the heat and of the medians.", "The heat capacity and the diffusivity too are the vibrations' alone.", "Wavevectors q are in the reciprocal axes of the conventional cell.", "The values leave out spin–orbit coupling.", "The remaining notes are on the crystal's structure and ground state.", "r²SCAN can choose the wrong magnetic order, or give one to a crystal that really has none."], "caution": "The crystal's structure or ground state is in some doubt; see the notes after the results.", "structure": {"cell": {"a": 6.053, "c": 6.707}, "sites": [["Mn", "2c", "1/3", "2/3", 0], ["Os", "1b", 0, 0, 0.5], ["C", "6k", 0.2582, 0, 0.313], ["N", "6k", 0.3916, 0, 0.1856]], "relaxed_in": "r²SCAN", "starting_structure": "a calculated one from the Open Quantum Materials Database"}, "values": {"conductivity_W_per_m_K": 3.5, "conductivity_by_axis_W_per_m_K": {"a": 3.1, "b": 3.1, "c": 4.2}, "isotopically_pure_conductivity_W_per_m_K": 3.5, "conductivity_in_100_nm_grains_W_per_m_K": 2.4, "conductivity_by_axis_within_one_100_nm_grain_W_per_m_K": {"a": 2.1, "b": 2.1, "c": 3.1}, "frequency_below_which_heat_is_carried_in_100_nm_grains_cm-1": {"50%": 59, "90%": 148}, "percent_of_heat_by_the_lowest_three_branches_in_100_nm_grains": 77, "lattice_thermal_diffusivity_mm2_per_s": 1.7, "isochoric_heat_capacity_MJ_per_m3_K": 2.02, "heat_carriers": {"median_free_path_nm": 34, "median_speed_km_per_s": 2.6, "median_lifetime_ps": 10, "percent_of_heat_capacity_that_carries_half_the_heat": 0.85}, "frequency_below_which_heat_is_carried_cm-1": {"50%": 46, "90%": 115}, "percent_of_heat_by_frequency_cm-1": {"0 to 20": 7, "20 to 40": 28, "40 to 60": 30, "60 to 80": 16, "80 to 100": 6, "100 to 120": 3, "120 to 140": 2, "140 to 160": 1, "160 to 180": 1, "over 180": 5}, "percent_of_heat_by_branch": {"1": 38, "2": 28, "3": 19, "4": 3, "5": 2, "6": 2, "7 to 45": 9}, "modes_that_carry_the_most_heat": [{"branch": 1, "at": "q = (1/9, 0, 0)", "equivalent_wavevectors": 6, "frequency_cm-1": 17, "speed_km_per_s": 2.4, "lifetime_ps": 110, "percent_of_heat": 6.7}, {"branch": 2, "at": "q = (1/9, 0, 1/7)", "equivalent_wavevectors": 12, "frequency_cm-1": 31, "speed_km_per_s": 3.6, "lifetime_ps": 22, "percent_of_heat": 5.7}, {"branch": 1, "at": "q = (1/9, 0, 1/7)", "equivalent_wavevectors": 12, "frequency_cm-1": 22, "speed_km_per_s": 2.2, "lifetime_ps": 46, "percent_of_heat": 4.7}, {"branch": 3, "at": "q = (1/9, 0, 0)", "equivalent_wavevectors": 6, "frequency_cm-1": 35, "speed_km_per_s": 4.7, "lifetime_ps": 18, "percent_of_heat": 4.4}, {"branch": 2, "at": "q = (1/9, 0, 0)", "equivalent_wavevectors": 6, "frequency_cm-1": 27, "speed_km_per_s": 3.8, "lifetime_ps": 23, "percent_of_heat": 3.6}, {"branch": 3, "at": "q = (1/9, 0, 1/7)", "equivalent_wavevectors": 12, "frequency_cm-1": 59, "speed_km_per_s": 5.1, "lifetime_ps": 6.8, "percent_of_heat": 3.6}, {"branch": 1, "at": "q = (1/9, 1/9, 0)", "equivalent_wavevectors": 6, "frequency_cm-1": 32, "speed_km_per_s": 2.7, "lifetime_ps": 52, "percent_of_heat": 3.4}, {"branch": 3, "at": "q = (0, 0, 1/7)", "equivalent_wavevectors": 2, "frequency_cm-1": 42, "speed_km_per_s": 5.6, "lifetime_ps": 24, "percent_of_heat": 3.2}], "heat_capacity_weighted_anharmonic_linewidth_percent_of_frequency": 3.4, "cubic_forces_at_classical_thermal_displacements_percent_of_harmonic": 15, "four_phonon_percent_of_heat_carrying_phonons_scattering": 13, "tunnelling_percent_of_conductivity": 7}, "ground_state": {"method": "r²SCAN", "program": "dft", "energy_above_hull_meV_per_atom": 130, "magnetic_order": "antiferromagnetic"}, "notes_on_the_results": {"notes": ["The isotopes' scattering is by Tamura's formula, with each atom's density of modes from our own sum over 22,222 wavevectors, in place of phono3py's widths.", "The four-phonon rates are our own sum of the golden rule. Beside the quartic constants, their amplitude has the cubic ones in second order, which cancel much of the quartic term where stiff bonds swing.", "Resonances, which the three-phonon rates already count, are subtracted from the four-phonon ones, and a rate that then falls below zero is set to zero.", "The conductivity would be 15% higher without four-phonon scattering, and unchanged in the relaxation-time approximation.", "Our own correction for the longest sound waves, which phono3py's mesh samples poorly, gives 14% of the conductivity.", "The grains' walls are taken to scatter every phonon. The conductivity in grains includes 0.25 W/(m K) of tunnelling, which was calculated again with the walls' scattering added to the modes' widths. The values by axis within one grain include tunnelling.", "Tunnelling isn't calculated again for the mean values without four-phonon scattering and with one isotope of each element, but is held at 0.25 W/(m K).", "By the fitted force constants, the lowest optical mode at Γ is 113 cm⁻¹, moving the atoms mostly perpendicular to c, with 42% of its kinetic energy on Mn, 38% on Os and 18% on N; and the lowest mode of the waves that double the cell, at L, is 56 cm⁻¹, with 60% of its kinetic energy on Os, 18% on Mn and 13% on C. A mode can be low because its atoms are heavy, so these shares needn't show which atom is held most loosely.", "A separate calculation of its harmonic spectrum, by frozen waves, found no imaginary mode at its own wavevectors.", "The remaining notes are on the crystal's structure and ground state.", "Without a U, the gap in r²SCAN of a compound with moments on an open d shell can be several times too narrow."]}, "run_times": {"this_property": ["Drawing of randomly displaced supercells: 2 s on 4 vCPUs (AMD EPYC).", "r²SCAN single point, 48 runs (spin-polarised): from 9 s (120 atoms, 2 k-points) to 2.2 min (150 atoms, 6 k-points) on 16 vCPUs, summing to 26 min.", "PBEsol+U single point (30 atoms, 32 k-points, spin-polarised): 21 s on 4 vCPUs (Intel Xeon).", "PBEsol+U single point (30 atoms, 108 k-points, spin-polarised): 13 s on 16 vCPUs (Intel Xeon).", "PBEsol+U relaxation (30 atoms, 32 k-points, spin-polarised, 5 steps): 24 s on 16 vCPUs (Intel Xeon).", "PBEsol+U single point with band energies, 2 runs (30 atoms, 108 k-points, spin-polarised): 24 s (bands at 22 k-points) and 46 s (bands at 38 k-points) on 16 vCPUs (Intel Xeon).", "PBEsol+U DFPT permittivity and Born charges with their ground state (30 atoms, 32 k-points, further k-points of its own for the field's response, spin-polarised): 1.7 min on 16 vCPUs (Intel Xeon).", "phono3py and our own script, phonon Boltzmann transport with three-phonon scattering and randomly sampled four-phonon processes, after a fit of force constants to given forces (15 atoms, 567 three-phonon q-points): 15 min on 16 vCPUs (AMD EPYC).", "Together these used 12 vCPU-hours."]}}